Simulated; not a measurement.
{"formula": "PdAsSe", "space_group": "P2_1/c", "property": "relaxed structure and formation energy", "method": {"name": "r²SCAN", "program": "dft", "known_error": "On compounds other than oxides and halides in our tests, it missed measured formation enthalpies by 0.06 eV per atom and volumes by 1.6% on average. Its competing phases and elements may have used any of our builds. Put on one zero, their energies agreed within 0.13 meV per atom in nine of ten, but about one magnetic run in fifty ended in another state."}, "notes": ["A learned potential took the relaxation's first steps, and DFT finished it. No distortion of lower symmetry was looked for, except any that an order of spins or orbitals brings, so the crystal may be unstable against one.", "The hull is built from a list of measured and predicted phases of these elements, in the same method. Most of those were relaxed by a learned potential and then loosely by DFT, which in a few left the potential's cell as it was.", "In our tests the cohesive energies of 22 transition metals missed by 0.4 eV per atom on average, and a compound carries its elements' errors in proportion.", "The states at the Fermi level are averaged over about 0.1 eV."], "values": {"formation_energy_eV_per_atom": -0.364, "energy_above_hull_meV_per_atom": 19, "cohesive_energy_eV_per_atom": 3.53, "band_gap_eV": 0.0, "states_at_fermi_level_per_eV_per_atom": 0.42, "unenhanced_sommerfeld_coefficient_mJ_per_K2_per_mol_of_atoms": 0.99, "density_g_per_cm3": 7.22, "volume_Å3_per_atom": 19.94, "magnetic_order": "none", "dimensions_of_bonding": 3, "is_polar": false, "nearest_neighbours_Å": {"As–Se": 2.45, "Pd–As": 2.5}, "neighbours": {"Pd": "3 As (1 at 2.50, 1 at 2.52 and 1 at 2.53 Å) and 3 Se (1 at 2.57 and 2 at 2.63 Å) [PdAs₃Se₃ octahedron, angles 78 to 101°]", "As": "1 Se at 2.45 Å and 3 Pd (1 at 2.50, 1 at 2.52 and 1 at 2.53 Å)", "Se": "1 As at 2.45 Å and 3 Pd (1 at 2.57 and 2 at 2.63 Å)"}, "shortest_distances_of_other_pairs_Å": {"Pd–Pd": 3.92}, "lowest_mixture_of_other_formulas": [{"formula": "PdAs2", "space_group": "Pa-3", "share_of_atoms": 0.5, "formation_energy_eV_per_atom": -0.345, "structure_is_from": "the Materials Project"}, {"formula": "PdSe2", "space_group": "Pbca", "share_of_atoms": 0.5, "formation_energy_eV_per_atom": -0.325, "structure_is_from": "the Materials Project"}], "energy_above_that_mixture_meV_per_atom": -29}, "measured": ["Measured on PdAsSe (kalungaite, Pa-3): density 7.59 g/cm³ (calculated from X-ray cell, natural mineral).", "Measured on AsPdSe (P213): volume 18.87 Å³/atom (diffraction)."], "structure": {"cell": {"a": 6.361, "b": 6.112, "c": 6.309, "beta": 102.69}, "sites": [["Pd", "4e", 0.244, 0.0072, 0.2516], ["As", "4e", 0.1422, 0.1203, 0.8571], ["Se", "4e", 0.3455, 0.6156, 0.1613]], "relaxed_in": "r²SCAN", "before_relaxation": {"source": "a calculated one from the Alexandria database", "space_group": "P2_1/c", "cell": {"a": 6.382, "b": 6.151, "c": 6.378, "beta": 102.1}, "sites": [["Pd", "4e", 0.245, 0.006, 0.2513], ["As", "4e", 0.1414, 0.121, 0.8587], ["Se", "4e", 0.3461, 0.6153, 0.158]]}}, "notes_on_the_results": {"notes": ["Through its 3 Se, Pd shares an edge with 1 Pd, and corners with 4 Pd (Pd–Se–Pd 118°). That count leaves out As.", "The formation energy is relative to fcc Pd (ferromagnetic in r²SCAN, unlike the real metal; the moments lower that metal by about 10 meV per Pd atom), black As (not its usual form) and trigonal Se.", "The crystal lies 19 meV per atom above another structure of this formula, a measured one (COD 9012263) in space group P2_13. That structure has a formation energy of −0.383 eV per atom and 19.3 Å³ per atom, and is listed with 12 atoms in its primitive cell. On its own mesh of k-points, that structure's gap is zero in r²SCAN.", "No lower state came from starting with parallel or opposed spins."]}, "run_times": {"relaxation_and_ground_state": ["The learned potential PET-MAD, first guess at the structure, which DFT may not use (12 atoms): 10 s on 4 vCPUs (Intel Xeon).", "r²SCAN single point, 3 runs (12 atoms): from 25 s (144 k-points, light settings) to 29 s (36 k-points, spin-polarised) on 4 vCPUs (Intel Xeon), summing to 79 s.", "r²SCAN single point, 9 runs: from 9 s (12 atoms, 144 k-points, spin-polarised, light settings) to 31 s (24 atoms, 72 k-points, spin-polarised, light settings) on 16 vCPUs, summing to 2.8 min.", "r²SCAN relaxation (12 atoms, 150 k-points, 6 steps): 13 s on 16 vCPUs (AMD EPYC).", "r²SCAN single point with band energies (12 atoms, 200 k-points, bands at 281 k-points): 35 s on 16 vCPUs (Intel Xeon).", "Together these used 64 vCPU-minutes."]}}